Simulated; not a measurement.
{"formula": "Ba5Al2Se8", "space_group": "Cmce", "property": "electric field gradients and quadrupole couplings", "method": {"name": "r²SCAN+rVV10", "program": "dft", "known_error": "In our tests on 74 crystals, 83 quadrupole couplings of various elements lay typically 10% from the measured ones, and within 25% four times in five, though small ones can be far off."}, "notes": ["The gradients are for atoms at rest. Vzz is the tensor's principal value of largest size. A coupling is the size of eQVzz/h, for the isotope's tabulated quadrupole moment Q (Stone, IAEA, INDC(NDS)-0833, 2021). A site's number counts its element's sites in the structure's order.", "The remaining notes are on the crystal's structure and ground state.", "The gap in r²SCAN+rVV10 is typically 20 to 30% too narrow, by our tests."], "caution": "Some of these results are doubtful; see the notes after them.", "values": {"sites": {"Ba1": {"Vzz_1e21_V_per_m2": 3.74, "asymmetry": 0.37, "isotope": "137Ba", "quadrupole_coupling_size_MHz": 21.3, "highest_NQR_line_MHz": 10.9}, "Ba2": {"Vzz_1e21_V_per_m2": -6.99, "asymmetry": 0.83, "isotope": "137Ba", "quadrupole_coupling_size_MHz": 39.9, "highest_NQR_line_MHz": 22.1}, "Ba3": {"Vzz_1e21_V_per_m2": 6.16, "asymmetry": 0.77, "isotope": "137Ba", "quadrupole_coupling_size_MHz": 35.1, "highest_NQR_line_MHz": 19.2}, "Al1": {"Vzz_1e21_V_per_m2": -0.59, "asymmetry": 0.38, "Vzz_axis": "along a", "isotope": "27Al", "quadrupole_coupling_size_MHz": 2.09, "highest_NQR_line_MHz": 0.61}, "Al2": {"Vzz_1e21_V_per_m2": -2.22, "asymmetry": 0.37, "Vzz_axis": "along a", "isotope": "27Al", "quadrupole_coupling_size_MHz": 7.88, "highest_NQR_line_MHz": 2.3}, "Se1": {"Vzz_1e21_V_per_m2": 13.1, "asymmetry": 0.08}, "Se2": {"Vzz_1e21_V_per_m2": 12.6, "asymmetry": 0.06}, "Se3": {"Vzz_1e21_V_per_m2": 15.4, "asymmetry": 0.24}, "Se4": {"Vzz_1e21_V_per_m2": 8.52, "asymmetry": 0.63}, "Se5": {"Vzz_1e21_V_per_m2": 9.56, "asymmetry": 0.43}}}, "structure": {"cell": {"a": 23.419, "b": 12.493, "c": 12.248}, "sites": [["Ba", "8e", 0.25, 0.2447, 0.25], ["Ba", "16g", 0.0971, 0.1581, 0.5054], ["Ba", "16g", 0.1007, 0.0055, 0.8444], ["Al", "8d", 0.2501, 0, 0], ["Al", "8f", 0, 0.1854, 0.2306], ["Se", "8f", 0, 0.0251, 0.3472], ["Se", "8f", 0, 0.146, 0.0347], ["Se", "16g", 0.0926, 0.246, 0.7574], ["Se", "16g", 0.187, 0.0005, 0.651], ["Se", "16g", 0.188, 0.1505, 0.0032]], "relaxed_in": "r²SCAN+rVV10", "starting_structure": "a calculated one from the Materials Cloud three-dimensional crystals database, as copied in the data set Massive Atomic Diversity"}, "ground_state": {"method": "r²SCAN+rVV10", "program": "dft", "energy_above_hull_meV_per_atom": 0, "magnetic_order": "none"}, "notes_on_the_results": {"notes": ["By Löwdin's projections, Al1's p orbital along the axis of Vzz holds 0.59 electrons, and the two across it 0.58 each on average; Al2's p orbital along the axis of Vzz holds 0.63 electrons, and the two across it 0.56 each on average. These counts move charge from anions to cations, so they compare only between sites with like neighbours, and to about 0.03 electron. In our tests an imbalance of under 0.2 electron followed the gradient poorly.", "Where the asymmetry is near 1, Vzz's sign and axis say little."]}, "run_times": {"this_property": ["r²SCAN+rVV10 single point with electric field gradients (60 atoms, 3×3×3 k-mesh): 69 s on 16 vCPUs (Intel Xeon).", "r²SCAN+rVV10 single point (60 atoms, 3×3×3 k-mesh): 2.4 min on 16 vCPUs (Intel Xeon).", "Together these used 57 vCPU-minutes."]}}